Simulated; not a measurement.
{"formula": "C6H3Cl2OTl", "space_group": "P2_1/c", "property": "spin–orbit splittings at the band edges", "method": {"name": "r²SCAN with spin–orbit coupling", "program": "dft", "known_error": "In our tests on 11 semiconductors with no atom heavier than tellurium, r²SCAN's split-off energies were typically 5% under the measured ones (in Carrier and Wei, arXiv:cond-mat/0403409), while its gaps are usually too narrow, and its spin splittings have had only one test against measurement (Sakano et al., arXiv:1205.3005)."}, "notes": ["The bands, and so the gap, were made self-consistent with spin–orbit coupling, with no atom moved.", "The crystal has an inversion, which with time reversal keeps every level twofold, so no band's spins are split.", "Coordinates of k are in the reciprocal axes of the conventional cell.", "The remaining notes are on the crystal's structure and ground state.", "The gap in r²SCAN+rVV10 is typically 20 to 30% too narrow, by our tests.", "With spin–orbit coupling a gap in r²SCAN+rVV10 is usually too narrow, so it needn't be nearer the real one than the gap without."], "structure": {"cell": {"a": 3.808, "b": 19.86, "c": 9.657, "beta": 94.3}, "sites": [["Tl", "4e", 0.24, 0.0747, 0.0988], ["H", "4e", 0.1439, 0.6797, 0.5725], ["H", "4e", 0.2098, 0.1124, 0.4858], ["H", "4e", 0.4064, 0.2311, 0.5197], ["C", "4e", 0.2848, 0.6643, 0.6691], ["C", "4e", 0.3582, 0.7107, 0.7741], ["C", "4e", 0.3549, 0.1275, 0.5816], ["C", "4e", 0.3863, 0.5963, 0.6866], ["C", "4e", 0.4293, 0.0803, 0.6851], ["C", "4e", 0.4622, 0.194, 0.6004], ["O", "4e", 0.3197, 0.5519, 0.5871], ["Cl", "4e", 0.2097, 0.7068, 0.2471], ["Cl", "4e", 0.282, 0.5021, 0.1583]], "relaxed_in": "r²SCAN+rVV10", "starting_structure": "a measured one from the Crystallography Open Database"}, "values": {"r²SCAN_gap_without_the_coupling_eV": 3.18, "r²SCAN_gap_with_the_coupling_eV": 2.98, "valence_top_at": "near k = (0.04, 0, −0.42)", "conduction_bottom_at": "near k = (0.48, 0, 0.29)", "valence_spin_splitting_meV": 0, "valence_spin_splitting_coefficient_α_eV_Å": 0, "conduction_spin_splitting_meV": 0, "conduction_spin_splitting_coefficient_α_eV_Å": 0}, "ground_state": {"method": "r²SCAN+rVV10", "program": "dft", "energy_above_hull_meV_per_atom": 339, "magnetic_order": "none"}, "notes_on_the_results": {"notes": ["Without the coupling, neither edge is a threefold level that lies clear of the other bands, so no split-off energy is given."]}, "run_times": {"this_property": ["r²SCAN single point, 2 runs (52 atoms): 10 s (16 k-points) and 22 s (54 k-points) on 16 vCPUs (AMD EPYC).", "r²SCAN single point with band energies, 3 runs (52 atoms, 16 k-points): from 20 s (bands at 38 k-points) to 24 s (bands at 48 k-points) on 16 vCPUs (AMD EPYC), summing to 66 s.", "r²SCAN+SOC single point with band energies (52 atoms, 16 k-points, with a search for the band edges over many further k-points): 36 s on 16 vCPUs (AMD EPYC).", "Together these used 36 vCPU-minutes."]}}